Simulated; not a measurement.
{"formula": "Ga2S3", "space_group": "P6_1", "property": "point defect", "of": {"defect": "S vacancy", "site": ["S", "6a", 0.0014, 0.3457, 0.872]}, "method": {"name": "HSE06 supercell at one k-point, with the atoms held where r²SCAN left them after a search in PBEsol, and corrected for its size", "program": "VASP 6.6.1, with our DFT code for the band gap and the permittivities, and pydefect 0.10.1 for the correction", "known_error": "Seven anion vacancies' levels were 0.5 eV from measured ones on average."}, "notes": ["Charges from +2 to 0 were calculated, in a supercell of 90 atoms whose images lie 11.2 Å apart. There, at one mean-value k-point, away from Γ, VASP relaxed nine defect structures with PBEsol, and then, with r²SCAN, the best at each charge that the defect held. A relaxation stops, often at its first step in the second functional, once it is predicted to gain under 4 meV more in the first or 8 meV in the second, and that gain is counted. One that runs out of steps may have up to 50 meV left. The size correction (after Kumagai and Oba) uses a static permittivity of 8.5 to 10.9 by axis. Of three sites it is on the one that is lowest at a charge of +2, by 0.47 and 0.86 eV in PBEsol. Its other charges were started only there, and on another site its levels may differ.", "Only the nearest neighbours are listed, so longer bonds may be left out.", "The remaining notes are on the crystal's structure and ground state.", "The gap in r²SCAN is typically 20 to 30% too narrow, by our tests."], "caution": "Some of these results are doubtful; see the notes after them.", "values": {"host_band_gap_eV": 2.93, "stable_charges": [2, 0], "further_charges_may_be_stable": true, "transition_levels": [{"charges": "+2/0", "above_valence_band_eV": 1.03, "below_conduction_band_eV": 1.89}]}, "structure": {"cell": {"a": 6.477, "c": 18.14}, "sites": [["Ga", "6a", 0.0055, 0.3316, 0], ["Ga", "6a", 0.0183, 0.364, 0.6636], ["S", "6a", 0.0014, 0.3457, 0.872], ["S", "6a", 0.0149, 0.3337, 0.5363], ["S", "6a", 0.0138, 0.6744, 0.7113]], "relaxed_in": "r²SCAN", "starting_structure": "a calculated one from the Materials Cloud three-dimensional crystals database, as copied in the data set Massive Atomic Diversity"}, "ground_state": {"method": "r²SCAN", "program": "our DFT code", "energy_above_hull_meV_per_atom": 0, "magnetic_order": "none"}, "notes_on_the_results": {"notes": ["VASP then ran HSE06 on three of the defect's structures and on the perfect cell, with the atoms held. Those are the states that were stable in r²SCAN or might become so, and the hybrid hasn't tested any other charge. The valence-band top is the perfect cell's highest level, moved by r²SCAN's step from its k-point to the true top, and the gap of 2.9 eV is HSE06's by our DFT code.", "As the Fermi level rises through the gap, the defect's charge seems to go from +2 to 0. (+2/0) lies 1.03 eV above the valence-band top and 1.89 eV below the conduction-band bottom. It takes more than one electron at once (negative U), and there the charge +1 lies 0.55 eV higher. No negative state was found to be stable in the gap.", "Counting from the valence-band top, the study from r²SCAN's energies, in the same gap, has (+2/0) at 0.92 eV.", "At a charge of +2, one Ga atom nearby moves 1.2 Å away from the site, and then has 4 S at 2.18 to 2.48 Å, while 2 other Ga atoms move 0.7 to 1.1 Å away from the site. At a charge of 0, one Ga atom nearby moves 1.1 Å away from the site, and then has 4 S at 2.17 to 2.39 Å, while one other Ga atom moves 0.7 Å towards the site.", "No run was made at a negative charge, since the search stops where PBEsol shows no level of the defect's own for more electrons, so such a state isn't ruled out.", "The study in r²SCAN has these doubts, which the hybrid hasn't tested. With the Fermi level at the conduction-band bottom, Ga on S's site and a distant vacancy of Ga together cost 0.9 eV less, so there this vacancy may turn into such a pair. A separate search, for the crystal's doping limits or its neutral vacancies, which our DFT code relaxed from a learned potential's guesses, found this defect lower, with a formation energy at the valence-band top of 0.70 eV at a charge of 0, 3.15 eV at −1 and 5.69 eV at −2, though perhaps on another site. So a stable charge or a level may be missing or wrong here.", "HSE06 often makes so wide a gap too narrow, by a few tenths of an eV or, in the widest, by over 2 eV, so levels may lie further from one edge or both than is given, and one just inside the true gap may be missed."]}, "run_times": {"this_property": ["Our DFT code, r²SCAN single point (30 atoms, 32 k-points): 25 s on 4 vCPUs (AMD EPYC).", "Our DFT code, HSE06 single point with band energies (30 atoms, 32 k-points, bands at 2 k-points): 3.2 min on 32 vCPUs (AMD EPYC).", "Our DFT code, r²SCAN single point with band energies (30 atoms, 50 k-points, bands at 4 k-points): 13 s on 16 vCPUs (AMD EPYC).", "Our DFT code, r²SCAN DFPT Γ-point phonons, permittivity and Born charges with their ground state (30 atoms, 50 k-points, further k-points of its own for the field's response): 4.8 min on 16 vCPUs (AMD EPYC).", "pydefect, finite-size charge corrections, 10 runs: 2 to 3 s each on 4 vCPUs, summing to 22 s.", "Its runs, timed or not, include those on the perfect crystal, and the semilocal search for the defect's structures."]}}